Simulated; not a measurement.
{"formula": "Zn2Si2AsP3", "space_group": "C2", "property": "point defect", "of": {"defect": "P vacancy", "site": ["P", "2b", 0, 0.7427, 0.5]}, "method": {"name": "HSE06 supercell at one k-point, with the atoms held where r²SCAN left them after a search in PBEsol, and corrected for its size", "program": "VASP 6.6.1, with our DFT code for the band gap and the permittivities, and pydefect 0.10.1 for the correction", "known_error": "Seven anion vacancies' levels were 0.5 eV from measured ones on average."}, "notes": ["VASP then ran HSE06 on six of the defect's structures and on the perfect cell, with the atoms held. Those are the states that were stable in r²SCAN or might become so, and the hybrid hasn't tested any other charge. The valence-band top is the perfect cell's highest level, moved by r²SCAN's step from its k-point to the true top, and the gap of 1.9 eV is HSE06's by our DFT code.", "The remaining notes are on the crystal's structure and ground state.", "The gap in r²SCAN is typically 20 to 30% too narrow, by our tests."], "caution": "Some of these results are doubtful; see the notes after them.", "structure": {"cell": {"a": 11.867, "b": 5.424, "c": 5.443, "beta": 116.99}, "sites": [["Zn", "4c", 0.1287, 0, 0.8704], ["Si", "4c", 0.1269, 0.5136, 0.3824], ["As", "2a", 0, 0.2698, 0], ["P", "2b", 0, 0.7427, 0.5], ["P", "4c", 0.2499, 0.7595, 0.268]], "relaxed_in": "r²SCAN", "starting_structure": "a calculated one from the Materials Project"}, "values": {"host_band_gap_eV": 1.9, "stable_charges": [1, 0, -1], "transition_levels": [{"charges": "+1/0", "above_valence_band_eV": 0.82, "below_conduction_band_eV": 1.08}, {"charges": "0/-1", "above_valence_band_eV": 0.93, "below_conduction_band_eV": 0.97}]}, "ground_state": {"method": "r²SCAN", "program": "our DFT code", "energy_above_hull_meV_per_atom": 4, "magnetic_order": "none"}, "notes_on_the_results": {"notes": ["Charges from +3 to −3 were calculated, in a supercell of 48 atoms whose images lie 10.1 Å apart. There, at one k-point, VASP relaxed 20 defect structures with PBEsol, and then, with r²SCAN, the best at each charge that the defect held. A relaxation stops, often at its first step in the second functional, once it is predicted to gain under 4 meV more in the first or 8 meV in the second, and that gain is counted. One that runs out of steps may have up to 50 meV left. The size correction (after Kumagai and Oba) uses a static permittivity of 11.5 to 11.6 by axis. Of two sites it is on the one that is lowest at a charge of +3, by 0.06 eV in PBEsol. Its other charges were started only there, and on another site its levels may differ.", "As the Fermi level rises through the gap, the defect's charge goes from +1 to 0, then −1. (+1/0) lies 0.82 eV above the valence-band top and 1.08 eV below the conduction-band bottom. (0/−1) lies 0.93 eV above the valence-band top and 0.97 eV below the conduction-band bottom.", "Counting from the valence-band top, the study from r²SCAN's energies, in the same gap, has (+1/0) at 0.91 eV; (0/−1) at 1.05 eV.", "At a charge of +1, its 2 nearest Si (at first 2.26 Å away) move about 0.15 Å inwards, and its 2 nearest Zn (at first 2.36 Å away) move about 0.3 Å outwards. At a charge of 0, with one unpaired electron and 47% of the atoms' spin on two Si, its 2 nearest Si (at first 2.26 Å away) move about 0.2 Å inwards, and its 2 nearest Zn (at first 2.36 Å away) move about 0.1 Å outwards. At a charge of −1, its 2 nearest Si (at first 2.26 Å away) move about 0.2 Å inwards, and its 2 nearest Zn (at first 2.36 Å away) move about 0.5 Å inwards.", "The charge 0 is stable by only 0.06 eV, which is within this method's error, so it may not be stable at all."]}, "run_times": {"this_property": ["Our DFT code, r²SCAN single point (8 atoms, 60 k-points): 5 s on 4 vCPUs (Intel Xeon).", "Our DFT code, HSE06 single point with band energies (8 atoms, 5×5×5 k-mesh, bands at 3 k-points): 59 s on 16 vCPUs (Intel Xeon).", "Our DFT code, r²SCAN single point with band energies (8 atoms, 128 k-points, bands at 4 k-points): 8 s on 4 vCPUs (Intel Xeon).", "Our DFT code, r²SCAN DFPT Γ-point phonons, permittivity and Born charges with their ground state (8 atoms, 128 k-points, 320-point k-mesh for the field's response in a reduced basis): 3.0 min on 16 vCPUs (Intel Xeon).", "pydefect, finite-size charge corrections, 28 runs: 2 to 3 s each on 4 vCPUs (AMD EPYC), summing to 66 s.", "Its runs, timed or not, include those on the perfect crystal, and the semilocal search for the defect's structures."]}}